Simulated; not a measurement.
{"formula": "C8H12Br2O4", "space_group": "P2_1/c", "property": "relaxed structure and formation energy", "method": {"name": "r²SCAN+rVV10", "program": "dft", "known_error": "On molecular and organic crystals with hydrogen in our tests, none with a Hubbard U, it put 14 formation energies 0.1 eV per atom below their measured enthalpies, and made volumes 5% too small, on average. Its competing phases and elements may have used any of our builds. Put on one zero, their energies agreed within 0.13 meV per atom in nine of ten, but about one magnetic run in fifty ended in another state."}, "notes": ["The hull is built from a list of measured and predicted phases of these elements, in the same method. Most of those were relaxed by a learned potential and then loosely by DFT, which in a few left the potential's cell as it was.", "The formation energy leaves out zero-point energy, which matters with so much hydrogen.", "The cohesive energy is relative to free atoms, and not to free molecules.", "An organic compound can lie far above the hull and still keep, since its bonds change only over high barriers.", "The groups are judged by their atoms' distances, and leave out bonds to metals.", "A label such as C1 counts that element's sites, in the structure's order.", "The formation energy is relative to graphite, H₂ molecules, O₂ molecules and solid Br₂.", "Our list of phases has no other structure of this formula, so none was compared.", "In a crystal of molecules, the gap in r²SCAN+rVV10 was typically 35 to 45% narrower than by G₀W₀ in our tests."], "structure": {"cell": {"a": 4.365, "b": 11.834, "c": 10.459, "beta": 90.84}, "sites": [["C", "4e", 0.0575, 0.0017, 0.3161], ["C", "4e", 0.0706, 0.0411, 0.4532], ["C", "4e", 0.2302, 0.0796, 0.2286], ["C", "4e", 0.2939, 0.1398, 0.0171], ["H", "4e", 0.0561, 0.6211, 0.0456], ["H", "4e", 0.1754, 0.0119, 0.7186], ["H", "4e", 0.1817, 0.124, 0.9256], ["H", "4e", 0.3072, 0.0609, 0.4805], ["H", "4e", 0.2836, 0.2291, 0.0417], ["H", "4e", 0.5322, 0.1122, 0.0167], ["O", "4e", 0.1243, 0.0745, 0.1089], ["O", "4e", 0.4451, 0.1373, 0.2637], ["Br", "4e", 0.2585, 0.6476, 0.7928]], "relaxed_in": "r²SCAN+rVV10", "before_relaxation": {"source": "a measured one from the Crystallography Open Database", "space_group": "P2_1/c", "cell": {"a": 4.558, "b": 12.134, "c": 10.554, "beta": 90.36}, "sites": [["C", "4e", 0.045, 0.0027, 0.3115], ["C", "4e", 0.0631, 0.0386, 0.443], ["C", "4e", 0.2277, 0.0741, 0.2164], ["C", "4e", 0.2745, 0.1417, 0.0285], ["H", "4e", 0.037, 0.6089, 0.0517], ["H", "4e", 0.1595, 0.0044, 0.7166], ["H", "4e", 0.1737, 0.1405, 0.9484], ["H", "4e", 0.2685, 0.0524, 0.4616], ["H", "4e", 0.2856, 0.2161, 0.0591], ["H", "4e", 0.469, 0.1128, 0.0183], ["O", "4e", 0.1238, 0.0779, 0.1143], ["O", "4e", 0.4179, 0.138, 0.26], ["Br", "4e", 0.2618, 0.6407, 0.794]]}}, "values": {"formation_energy_eV_per_atom": -0.391, "energy_above_hull_meV_per_atom": 206, "cohesive_energy_eV_per_atom": 4.39, "band_gap_eV": 4.49, "gap_is_direct": false, "least_direct_gap_eV": 4.6, "density_g_per_cm3": 2.04, "volume_Å3_per_atom": 10.39, "magnetic_order": "none", "covalent_groups_of_non_metals_per_formula_unit": {"C8H12Br2O4": 1}, "dimensions_of_bonding": 0, "is_polar": false, "nearest_neighbours_Å": {"C–H": 1.08, "C–O": 1.21, "C–Br": 1.99}, "neighbours": {"C1": "1 H at 1.09 Å, 2 C at 1.51 Å (C–C–C 112°) and 1 Br at 1.99 Å", "C2": "2 H at 1.09 and 1.10 Å (107° apart) and 2 C at 1.51 and 1.52 Å (C–C–C 114°)", "C3": "2 O at 1.21 and 1.33 Å (125° apart) and 1 C at 1.51 Å", "C4": "3 H (1 at 1.08 and 2 at 1.09 Å) and 1 O at 1.45 Å", "H1, H2, H3, H4, H5 and H6": "1 C at 1.08 to 1.10 Å", "O1": "2 C at 1.33 and 1.45 Å (115° apart)", "O2": "1 C at 1.21 Å", "Br": "1 C at 1.99 Å"}, "lowest_mixture_of_other_formulas": [{"formula": "(H3O)Br·2H2O", "space_group": "Cc", "share_of_atoms": 0.423, "formation_energy_eV_per_atom": -0.978, "structure_is_from": "the Materials Project"}, {"formula": "C", "share_of_atoms": 0.288}, {"formula": "(H3O)Br", "space_group": "R3m", "share_of_atoms": 0.192, "formation_energy_eV_per_atom": -0.827, "structure_is_from": "the Materials Project"}, {"formula": "CH4", "space_group": "I-43m", "share_of_atoms": 0.096, "formation_energy_eV_per_atom": -0.258, "structure_is_from": "the Materials Project"}], "energy_above_that_mixture_meV_per_atom": 206}, "measured": ["Measured at an unlisted temperature: a = 4.558 Å, b = 12.134 Å, c = 10.554 Å and β = 90.36° (Feng et al., Acta Crystallographica E, 2010; COD 2228413). The relaxed volume is 7.5% smaller. In the measured cell, the relaxed fractional coordinates put every atom but H within 0.16 Å of its measured place, and every H within 0.32 Å. A measured place of H is often rough, above all where it was found with X-rays, which hardly see H and put it too near the atom that it is bonded to. One C atom's nearest neighbours in the measured crystal include O at 1.18 Å, and in the relaxed one those two lie 1.33 Å apart."], "notes_on_the_results": {"notes": ["DFT reaches this structure both by itself and after a learned potential has taken the relaxation's first steps. No distortion of lower symmetry was looked for, except any that an order of spins or orbitals brings, so the crystal may be unstable against one.", "Its volume ends 7% smaller than in the measured structure from which it began. The calculation leaves out thermal and zero-point expansion.", "The strongest bonds, judged by their lengths, form separate C₈H₁₂O₄Br₂ groups, and the shortest contact between those is H–H at 2.25 Å. Between atoms other than H it is O–Br at 2.92 Å.", "No moments survive from a start with parallel spins.", "The band gap is indirect, from the zone-boundary point k = (0.5, 0, 0) to the zone-boundary point k = (0, 0.5, 0). The least direct gap lies at a point near k = (0.21, 0, −0.42). Here k is in the reciprocal axes of the conventional cell."]}, "run_times": {"relaxation_and_ground_state": ["The learned potential PET-MAD, first guess at the structure, which DFT may not use (52 atoms): 18 s on 4 vCPUs (Intel Xeon).", "r²SCAN+rVV10 single point, 2 runs (52 atoms, 20 k-points, spin-polarised): 10 to 12 s each on 16 vCPUs (AMD EPYC).", "r²SCAN+rVV10 relaxation, 4 runs (52 atoms): from 16 s (84 k-points, 2 steps) to 32 s (20 k-points, 14 steps) on 16 vCPUs (AMD EPYC), summing to 82 s.", "r²SCAN+rVV10 single point with band energies, 3 runs (52 atoms, 20 k-points): from 10 s (bands at 10 k-points) to 35 s (bands at 58 k-points) on 16 vCPUs (AMD EPYC), summing to 59 s.", "Together these used 45 vCPU-minutes."]}}